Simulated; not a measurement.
{"formula": "BiNiO(AsO4)", "space_group": "P-1", "property": "relaxed structure and formation energy", "method": {"name": "r²SCAN+U (U = 2.4 eV on Ni)", "program": "dft", "known_error": "On oxides and halides with a U in our tests, it missed measured formation enthalpies by 0.03 eV per atom and volumes by 1% on average."}, "notes": ["A learned potential took the relaxation's first steps, and DFT finished it. No distortion of lower symmetry was looked for, except any that an order of spins or orbitals brings, so the crystal may be unstable against one.", "The values with spin–orbit coupling rest on a further run, with no atom moved and the spins started along c. All the others leave it out. In our tests on four compounds of Pb, formation energies lay 0.12 eV per atom below measured enthalpies on average without the coupling, and 0.03 below with it.", "The hull is built from a list of measured and predicted phases of these elements, in the same method. Most of those were relaxed by a learned potential and then loosely by DFT, which in a few left the potential's cell as it was.", "The energies of the metals with a U, and of O₂, F₂ and Cl₂, each have a shift that is fitted to measured formation enthalpies.", "A label such as O1 counts that element's sites, in the structure's order.", "Our list of phases has no other structure of this formula, so none was compared.", "Its gap is called direct or indirect in the zone of the magnetic cell, which is twice as large as the crystal's primitive cell and folds its bands.", "In our tests on oxides of divalent Mn or Ni, the gap in r²SCAN with a U was mostly too narrow, by up to 1.8 eV.", "With spin–orbit coupling a gap in r²SCAN+U is usually too narrow, so it needn't be nearer the real one than the gap without.", "r²SCAN+U can choose the wrong magnetic order, or give one to a crystal that really has none."], "caution": "Some of these results are doubtful; see the notes after them.", "structure": {"cell": {"a": 5.249, "b": 6.73, "c": 6.842, "alpha": 111.31, "beta": 107.18, "gamma": 95.77}, "sites": [["Bi", "2i", 0.0948, 0.2656, 0.0345], ["Ni", "2i", 0.3323, 0.8647, 0.7379], ["As", "2i", 0.3419, 0.3127, 0.6109], ["O", "2i", 0.0826, 0.2754, 0.3745], ["O", "2i", 0.2326, 0.1515, 0.7255], ["O", "2i", 0.2691, -0.0013, 0.0475], ["O", "2i", 0.3675, 0.7383, 0.4299], ["O", "2i", 0.4159, 0.5817, 0.7967]], "relaxed_in": "r²SCAN+U (U = 2.4 eV on Ni)", "before_relaxation": {"source": "a measured one from the Crystallography Open Database", "space_group": "P-1", "cell": {"a": 5.234, "b": 6.713, "c": 6.829, "alpha": 111.16, "beta": 107.63, "gamma": 95.41}, "sites": [["Bi", "2i", 0.0905, 0.2639, 0.0319], ["Ni", "2i", 0.3307, 0.8634, 0.7345], ["As", "2i", 0.3422, 0.3136, 0.6125], ["O", "2i", 0.084, 0.272, 0.372], ["O", "2i", 0.232, 0.153, 0.725], ["O", "2i", 0.27, 0.001, 0.05], ["O", "2i", 0.364, 0.735, 0.423], ["O", "2i", 0.416, 0.583, 0.798]]}}, "values": {"formation_energy_eV_per_atom": -1.467, "energy_above_hull_meV_per_atom": 0, "band_gap_eV": 3.6, "gap_is_direct": false, "least_direct_gap_eV": 3.61, "density_g_per_cm3": 6.71, "volume_Å3_per_atom": 13.07, "magnetic_order": "antiferromagnetic", "kind_of_order_is_decided_in_this_method": true, "net_moment_μB_per_formula_unit": 0.0, "formation_energy_with_spin_orbit_eV_per_atom": -1.41, "band_gap_with_spin_orbit_eV": 3.37, "dimensions_of_bonding": 3, "is_polar": false, "nearest_neighbours_Å": {"As–O": 1.68, "Ni–O": 2.04, "Bi–O": 2.11}, "neighbours": {"Bi": "5 O at 2.11 to 2.42 Å", "Ni": "6 O at 2.04 to 2.15 Å [NiO₆ octahedron, angles 80 to 103°]", "As": "4 O at 1.68 to 1.71 Å [AsO₄ tetrahedron, angles 107 to 114°]", "O1, O2 and O5": "1 As at 1.69 to 1.71 Å, 1 Ni at 2.07 to 2.15 Å (As–O–Ni 130 to 131°) and 1 Bi at 2.32 to 2.42 Å", "O3": "2 Ni at 2.05 and 2.12 Å and 2 Bi at 2.11 and 2.26 Å", "O4": "1 As at 1.68 Å and 1 Ni at 2.04 Å (As–O–Ni 124°)"}, "shortest_distances_of_other_pairs_Å": {"Ni–Ni": 3.19, "Bi–Ni": 3.3, "Bi–Bi": 3.43}, "lowest_mixture_of_other_formulas": [{"formula": "BiAsO4", "space_group": "I4_1/a", "share_of_atoms": 0.75, "formation_energy_eV_per_atom": -1.529, "structure_is_from": "the Materials Project"}, {"formula": "NiO", "space_group": "Fm-3m", "share_of_atoms": 0.25, "formation_energy_eV_per_atom": -1.234, "structure_is_from": "the Materials Project"}], "energy_above_that_mixture_meV_per_atom": -12}, "measured": ["Measured at an unlisted temperature: a = 5.234 Å, b = 6.713 Å, c = 6.829 Å, α = 111.16°, β = 107.63° and γ = 95.41° (Roberts et al., European Journal of Mineralogy, 2001; COD 9005468). The relaxed volume is 0.8% larger. In the measured cell, the relaxed fractional coordinates put every atom within 0.05 Å of its measured place.", "Measured: volume 12.98 Å³/atom (diffraction)."], "notes_on_the_results": {"notes": ["The formation energy is relative to rhombohedral Bi, Ni's fitted energy, black As (not its usual form) and O₂'s fitted energy.", "The relaxed crystal is itself among the listed phases, one from the Materials Project, and the Materials Project or the COD lists a sample in its space group.", "Occupations of the d shells' natural orbitals, out of 1 for each spin, with U = 2.4 eV on Ni: Ni, majority 1.00 × 3, 0.99 × 2 and minority 1.00 × 2, 0.99, 0.14, 0.12.", "Its band edges weren't searched for again with spin–orbit coupling, so its gap with that may be too wide."]}, "run_times": {"relaxation_and_ground_state": ["r²SCAN+U single point, 24 runs (spin-polarised): from 8 s (16 atoms, 48 k-points, light settings) to 71 s (32 atoms, 105 k-points) on 16 vCPUs, summing to 8.3 min.", "r²SCAN+U single point (16 atoms, 48 k-points, light settings): 23 s on 4 vCPUs (Intel Xeon).", "r²SCAN+U relaxation (16 atoms, 48 k-points, spin-polarised, 9 steps): 66 s on 16 vCPUs (AMD EPYC).", "r²SCAN+U single point with band energies, 3 runs (32 atoms, 105 k-points, spin-polarised): from 79 s (bands at 30 k-points) to 3.3 min (bands at 118 k-points) on 16 vCPUs, summing to 6.5 min.", "r²SCAN+U+SOC single point with band energies (32 atoms, 18 k-points, bands at 13 k-points): 3.9 min on 16 vCPUs (AMD EPYC).", "Together these used 5.3 vCPU-hours."]}}